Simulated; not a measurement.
{"formula": "OsSi", "space_group": "P2_13", "property": "the band gap in the modified Becke–Johnson potential, a semilocal stand-in for a hybrid", "method": {"name": "the mBJ potential, starting from the crystal as relaxed in r²SCAN", "program": "VASP 6.6.1", "run_in": "mBJ", "in_general": "Tran and Blaha's potential (2009) is made for gaps. It is self-consistent on the ground state's structure and magnetic order, without spin–orbit coupling. In our tests against measured gaps, it erred by 0.2 eV without bias for 29 common s–p semiconductors, where r²SCAN was 0.55 too low. mBJ averaged 0.7 too low for wide-gap insulators, 0.4 for empty d shells and 1.3 for copper(I). Open d shells can be far off. VASP gives the potential and its levels, and our own scripts find the band edges.", "caveats": ["The authors of mBJ fitted its two parameters to the measured band gaps of 23 solids, and this crystal may have been among them."]}, "structure": {"cell": {"a": 4.758}, "sites": [["Os", "4a", 0.1264, 0.1264, 0.1264], ["Si", "4a", 0.4145, 0.4145, 0.4145]], "relaxed_in": "r²SCAN", "starting_structure": "a measured one from the Crystallography Open Database"}, "values": {"band_gap_in_mBJ_in_eV": 0.6, "excess_of_the_least_direct_gap_over_the_band_gap_in_mBJ_in_eV": 0.06}, "notes_on_the_results": {"notes": ["Band gap in mBJ, by VASP, on the structure that r²SCAN gave: 0.60 eV, indirect, from a point near k = (0.28, 0, 0) to a point near k = (0.4, 0.04, 0). At their nearest, the two edges' k-points lie 0.16 Å⁻¹ apart. The least direct gap is 0.67 eV, at a point near k = (0.34, 0, 0). Here k is in the reciprocal axes of the conventional cell.", "The potential's strength c, which follows from the cell's mean of |∇ρ|/ρ, is 1.13. Becke and Johnson's own potential has c = 1.", "Band gap in r²SCAN itself, by our DFT code in the ground state: 0.61 eV, indirect, from a point near k = (0.29, 0, 0) to a point near k = (0.4, 0.04, 0)."]}, "run_times": {"this_calculation": ["VASP, mBJ ground state and band-edge search (8 atoms, 250 k-points): 70 s on 16 vCPUs (AMD EPYC)."]}}